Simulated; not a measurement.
{"formula": "Ce3Nd4PmN8", "space_group": "R-3m", "property": "Bader charges", "method": {"name": "r²SCAN, with Bader's analysis of the density", "program": "our DFT code", "known_error": "In our tests on ten compounds of lanthanides with 4f in the core, our DFT code's charge on the lanthanide was 0.03 to 0.08 e higher than VASP's, and no other element's differed by more."}, "notes": ["A Bader charge is not an oxidation state: in a salt it's usually smaller, and in an alloy it also counts how the atoms share the space.", "Our own script averages the atoms' charges, and gives any maximum of the density on a bond between two like atoms of a non-metal or metalloid to those atoms.", "Electrons between the atoms, as in an electride, count as an atom's unless the density has a maximum there.", "The remaining notes are on the crystal's structure and ground state.", "Nd and Pm are calculated as trivalent, with their 4f electrons held in the core, so those moments and levels are left out. Their PAW files are pslibrary's, regenerated with an added f projector that was set by agreement with VASP.", "r²SCAN leaves the 4f electron of trivalent Ce at the Fermi level, which can make an insulator a metal. A partly filled 4f shell has several states in r²SCAN, and a calculation can end in one that is up to 0.1 eV per atom above the lowest.", "r²SCAN can give a metal moments that are too large, or that the real one lacks, and can choose the wrong order."], "caution": "The crystal's structure or ground state is in some doubt; see the notes after the results.", "values": {"mean_charges_e": {"Ce": 1.85, "Nd": 1.77, "Pm": 1.8, "N": -1.8}, "mean_basin_volumes_Å3": {"Ce": 17.8, "Nd": 17.9, "Pm": 17.0, "N": 15.6}}, "structure": {"cell": {"a": 7.227, "c": 17.711}, "sites": [["Ce", "9d", 0.5, 0, 0.5], ["Nd", "3a", 0, 0, 0], ["Nd", "9e", 0.5, 0, 0], ["Pm", "3b", 0, 0, 0.5], ["N", "6c", 0, 0, 0.2468], ["N", "18h", 0.1646, 0.8354, 0.0864]], "relaxed_in": "r²SCAN", "starting_structure": "a calculated one from the Alexandria database"}, "ground_state": {"method": "r²SCAN", "program": "our DFT code", "energy_above_hull_meV_per_atom": 1, "magnetic_order_without_the_4f_moments_of_Nd_and_Pm": "antiferromagnetic", "kind_of_order_is_decided_in_this_method": false}, "notes_on_the_results": {"notes": ["The remaining notes are on the crystal's structure and ground state.", "The magnetic order is undecided, since the lowest states are too close to rank with confidence."]}, "run_times": {"this_property": ["Our DFT code, r²SCAN single point with Bader charges (32 atoms, 512 k-points, spin-polarised): 2.9 min on 16 vCPUs (Intel Xeon)."]}}